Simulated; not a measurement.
{"material": "amorphous Ge₅₀Sn₁₅S₃₅", "nominal_atomic_percent": {"Ge": 50.0, "S": 35.0, "Sn": 15.0}, "how_its_cells_were_made": "A learned potential (a NEP) cooled 6 melts of about 100 atoms (starting temperature 1200 K) at 0.7 K/ps, under 0.3 GPa, and another, PET-MAD, annealed them. VASP, in r²SCAN+rVV10 without spin, then relaxed each glass's atoms and volume at 0 K. The melts were cooled under a load, which was chosen to bring six trial glasses near their measured densities. So fast a quench leaves more disorder than a real glass has, and the composition may really crystallise or unmix.", "cells": 6, "density": {"method": "The volume that VASP's r²SCAN+rVV10 gave after the learned potential's quench.", "known_error": "It was about 4% under the measured density in 32 chalcogenide glasses and films.", "g_per_cm3": 4.55}, "thermal_conductivity": {"method": "Calculated by the harmonic theory of Allen and Feldman, in r²SCAN+rVV10 without spin, by our plane-wave PAW DFT code. That relaxed each cell's atoms again at its volume, to 0.003 eV/Å, and found its force constants by perturbation theory, at 300 eV and Γ. They were interpolated to 4×4×4 wavevectors, with the long-ranged forces of the Born charges. Those forces are left out in cells 2, 3, 4 and 5, and the levels there are smeared by 0.05 eV. A mode's diffusivity sums its couplings to the others by the heat flux, and we gave that sum's delta function a Gaussian's standard deviation of 0.52 to 0.54 meV, which is four spacings of the lower half of the modes. The modes have Bose–Einstein statistics, and the structure is frozen at every temperature. Anharmonicity, the long free paths of sound waves, any electrons' heat and a film's interfaces are left out.", "known_error": "It usually reads low, and it failed its check on changes. For about 35 chalcogenide glasses and films at room temperature, it gave a median of about 0.75 of the measured value, and 0.6 to 1.15 for eight in ten. Most bulk selenides read about 0.7, as did Ge₂Sb₂Te₅, the best-measured film, while one laboratory's films and two Te-rich glasses mostly read high. It followed the changes among bulk Ge–Ga–Se glasses, but among like tellurides it did worse than assuming none. Other temperatures are unchecked, and many such glasses soften or crystallise below 600 K.", "numerical_tests": "In tests on about ten chalcogenide cells, another k-point moved the value at 300 K by up to 4%, and the recommended 500 eV by about 1% at most. Leaving out the Born charges' forces lowered it by 2 to 6%. VASP's force constants, with our own sum, gave 7% more in one cell. Twice the atoms moved GeSe₂'s by −1 ± 3%.", "at_300_k_w_per_m_k": 0.27, "its_standard_error_over_the_cells": 0.004, "by_cell_at_300_k_w_per_m_k": {"1": 0.263, "2": 0.26, "3": 0.273, "4": 0.28, "5": 0.262, "6": 0.28}, "thermal_diffusivity_at_300_k_mm2_per_s": 0.167, "by_temperature_w_per_m_k": {"100 K": 0.224, "150 K": 0.249, "200 K": 0.261, "250 K": 0.266, "300 K": 0.27, "400 K": 0.273, "500 K": 0.275, "600 K": 0.276}, "notes_on_the_results": {"cautions": ["Cell 3: Its response to a field was very uneven, or off by over 10% by the program's estimate, so it was run again without the field.", "Cell 5: Its response to a field was very uneven, or off by over 10% by the program's estimate, so it was run again without the field."]}}, "minimum_thermal_conductivity": {"method": "Cahill and Pohl's formula, for comparison, with the speeds of sound from Voigt's averages of VASP's r²SCAN+rVV10 elastic constants. For those a learned potential proposed how the ions follow a strain.", "known_error": "It reads high. For about 35 chalcogenides, the value at 300 K was a median 1.3 times the measured one, and 1.1 to 2.1 for eight in ten. Such cells' Young's moduli average about 14% under the measured ones, so the speeds are probably a little low.", "longitudinal_and_transverse_speeds_km_per_s": [3.74, 2.07], "at_300_k_w_per_m_k": 0.51, "at_high_temperature_w_per_m_k": 0.53}, "thermodynamics": {"method": "Our harmonic sums over the same r²SCAN+rVV10 modes of our DFT code, at constant volume.", "known_error": "They weren't checked against measurements. They leave out anharmonicity, expansion, the glass transition and the configurational entropy.", "heat_capacity_j_per_g_k": {"100 K": 0.236, "150 K": 0.296, "200 K": 0.327, "250 K": 0.345, "300 K": 0.355, "400 K": 0.366, "500 K": 0.372, "600 K": 0.375}, "vibrational_entropy_at_300_k_j_per_k_and_mole_of_atoms": 35.5, "zero_point_energy_mev_per_atom": 32.2}, "vibrations": {"method": "Our sums over the same harmonic r²SCAN+rVV10 modes and Allen–Feldman diffusivities of our DFT code, with the cells pooled. A participation ratio is 1 where all atoms share a mode's energy equally.", "known_error": "They weren't checked against measurements. In four cells of various glasses, VASP's wavenumbers agreed within about 5 cm⁻¹ (root mean square). So small a cell describes the lowest band poorly, and overstates a localised mode's participation ratio.", "columns": ["per cent of the modes", "their mean diffusivity in mm²/s", "per cent of the conductivity at 300 K", "their mean participation ratio at Γ", "per cent of the infrared intensity at Γ, by the Born charges of cells 1 and 6"], "by_wavenumber_per_cm": {"0 to 50": [8.3, 0.432, 22.9, 0.25, 2.4], "50 to 100": [22.8, 0.262, 38.1, 0.42, 6.4], "100 to 150": [16.3, 0.177, 18.0, 0.4, 12.1], "150 to 200": [12.7, 0.125, 9.6, 0.31, 12.6], "200 to 250": [13.7, 0.08, 6.4, 0.25, 14.8], "250 to 300": [13.9, 0.044, 3.4, 0.18, 20.6], "300 to 350": [8.6, 0.026, 1.2, 0.07, 24.8], "350 to 400": [3.7, 0.015, 0.3, 0.05, 6.2], "400 to 450": [0.1, 0.0, 0.0, 0.02, 0.0]}}, "run_times": ["r²SCAN+rVV10 relaxation, perturbation theory with a field and Allen–Feldman sums in our DFT code, 4 runs (100 atoms): 648 to 669 s each on 16 vCPUs (AMD EPYC).", "r²SCAN+rVV10 relaxation, perturbation theory and Allen–Feldman sums in our DFT code, 4 runs (100 atoms): 539 to 719 s each on 16 vCPUs (AMD EPYC)."]}